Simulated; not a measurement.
{"formula": "LaTi2Al20", "space_group": "Fd-3m", "property": "sound speeds, the Debye temperature, and rough estimates of the thermal conductivity", "method": {"name": "Christoffel's equation for sound, starting from the crystal as relaxed in vdW-DF3-opt2", "program": "VASP 6.6.1", "run_in": "vdW-DF3-opt2", "by_quantity": ["Debye temperature, longitudinal speed of sound, transverse speed of sound: vdW-DF3-opt2, from the elastic constants"], "in_general": "The elastic constants, from strained cells in the ground state's own method, give the speeds and the Debye temperature. Cahill's model gives the conductivity of a glass, and Slack's formula a rough one for the crystal, with no scattering calculated and the anharmonicity guessed from Poisson's ratio. In our test on 51 measured crystals, with r²SCAN's elastic constants, Slack's was typically off by a factor of 2.6, either way. The ground state's own program gives the stresses. Our own scripts fit the elastic constants to them, and apply the published formulas."}, "values": {"longitudinal_sound_speed_of_a_polycrystal_in_km/s": 7.19, "shear_sound_speed_of_a_polycrystal_in_km/s": 4.37, "Debye_mean_of_the_sound_speeds_in_km/s": 4.82, "highest_sound_speed_in_any_direction_in_km/s": 7.35, "lowest_sound_speed_in_any_direction_in_km/s": 4.1, "acoustic_impedance_of_a_polycrystal_in_MRayl": 23.3, "Debye_temperature_from_the_elastic_constants_in_K": 556, "least_lattice_thermal_conductivity_at_300_K_by_Cahill's_model_in_W/(m_K)": 1.1, "lattice_thermal_conductivity_at_300_K_by_Slack's_formula_in_W/(m_K)": null}, "structure": {"origin_choice": 2, "cell": {"a": 14.705}, "sites": [["La", "8a", 0.125, 0.125, 0.125], ["Ti", "16d", 0.5, 0.5, 0.5], ["Al", "16c", 0, 0, 0], ["Al", "48f", 0.4865, 0.125, 0.125], ["Al", "96g", 0.059, 0.059, 0.3253]], "relaxed_in": "vdW-DF3-opt2", "starting_structure": "a measured one from the Crystallography Open Database"}, "notes_on_the_results": {"notes": ["Sound, from the elastic constants by VASP's vdW-DF3-opt2: in a polycrystal 7.19 km/s lengthwise and 4.37 in shear, from a bulk modulus of 85.0 GPa, a shear modulus of 61.8 GPa and a density of 3.23 g/cm³. Its acoustic impedance is 23.3 MRayl.", "The three waves' speeds in km/s are 6.98, 4.56 and 4.56 along a. Over all directions they range from 4.10 to 7.35.", "Debye temperature: 556 K, from a mean speed of 4.82 km/s, which is over the single crystal's directions and weights the slowest waves most.", "Cahill's model gives 1.10 W/(m K) at 300 K for the conductivity that its lattice would have as a glass, which is roughly the least that it could have.", "In vdW-DF3-opt2 it is a metal, whose electrons carry and scatter heat, so Slack's estimate is left out."]}, "run_times": {"this_calculation": ["The learned potential PET-OMat, finite-difference Hessian to precondition DFT's relaxation, 2 runs (46 atoms): 14 to 15 s each on 4 vCPUs (AMD EPYC).", "VASP, vdW-DF3-opt2 relaxation in a fixed cell for the elastic constants, 2 runs (46 atoms, 6×6×6 k-mesh, 3 steps): 36 to 37 min each on 32 vCPUs (AMD EPYC).", "Together these used 39 vCPU-hours."]}}